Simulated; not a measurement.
{"formula": "Y6Ni2Te", "space_group": "Immm", "property": "plasma frequency and Fermi velocity", "method": {"name": "r²SCAN", "program": "The DFT code and BoltzTraP2 26.3.1", "known_error": "In our tests on 28 metals, its plasma frequencies missed the measured ones by 13% in the median and were mostly too high, most of all in the magnets Fe and FeSn, at 1.7 and 2.6 times the measured."}, "notes": ["BoltzTraP2 interpolated the bands from 1530 irreducible k-points. The sums over the Fermi surface are at 300 K, without spin–orbit coupling. The plasma frequency is Drude's, unscreened. All electrons are taken to have one mean free path λ, which isn't calculated. Correlations that make electrons heavier are left out."], "values": {"plasma_frequency_eV": 1.54, "rms_fermi_velocity_1e5_m_per_s": 1.77, "resistivity_times_mean_free_path_1e-16_ohm_m2": 39.5, "lowest_plasma_frequency_eV": 1.27, "highest_plasma_frequency_eV": 1.68, "resistivity_times_mean_free_path_along_best_axis_1e-16_ohm_m2": 33.8, "resistivity_times_mean_free_path_along_worst_axis_1e-16_ohm_m2": 53.2}, "structure": {"cell": {"a": 9.303, "b": 9.902, "c": 10.25}, "sites": [["Y", "8l", 0, 0.291, 0.217], ["Y", "8m", 0.1886, 0, 0.1732], ["Y", "8n", 0.3018, 0.3218, 0], ["Ni", "4g", 0, 0.1359, 0], ["Ni", "4i", 0, 0, 0.3746], ["Te", "2b", 0, 0.5, 0.5], ["Te", "2d", 0.5, 0, 0.5]], "relaxed_in": "r²SCAN", "starting_structure": "a calculated one from the Alexandria database"}, "ground_state": {"method": "r²SCAN", "program": "dft", "energy_above_hull_meV_per_atom": 99, "magnetic_order": "none"}, "notes_on_the_results": {"notes": ["The plasma frequency is 1.68 eV along c, 1.63 along b and 1.27 along a, with a root mean square of 1.54. On their own k-mesh, these sums have 0.76 states per eV and atom at the Fermi level.", "The resistivity times λ is 33.8 × 10⁻¹⁶ Ω m² along c, 36.1 along b and 53.2 along a, with a harmonic mean of 39.5."]}, "run_times": {"this_property": ["r²SCAN single point with band energies, 10 runs (18 atoms, 96 k-points): from 21 s (bands at 38 k-points) to 2.0 min (bands at 320 k-points) on 16 vCPUs, summing to 11 min.", "BoltzTraP2, band interpolation and Boltzmann transport, 5 runs (18 atoms, 12 bands): from 3 s (38 irreducible k-points) to 14 s (1,530 irreducible k-points) on 4 vCPUs (Intel Xeon), summing to 28 s.", "Together these used 2.9 vCPU-hours."]}}